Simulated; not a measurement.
{"series": "adsorption of a growth species, as the crystal changes (reaction: GaCH₃(g) → GaCH₃*; face: (000-1); cover: H; with one top atom in four uncovered)", "what_changes": "the crystal", "about": "These values are gathered from the members' own records, and the series may have further members that aren't given here. A pair of members is compared in the methods that have both. The methods disagree on it if two put it in opposite orders, each by more than any stated margin, and it's otherwise too close to tell if one is within that margin. Signs are counted likewise. A percentage is null where the mean size is within the margin. Agreement between methods doesn't show that they're right.", "quantities": [{"quantity": "the adsorption energy, in eV", "methods_and_checks": ["Plane-wave PAW DFT on slabs in the DFT code, with no zero-point terms. A learned potential proposed the structures, r²SCAN+rVV10 converged them, and any other method is a single point on those. This sort of step hasn't been checked against measurements. Where 17 of our saddles' energies from the gas were set against experiments, mostly for small molecules on silicon and metals, r²SCAN+rVV10 was off by 0.38 eV on average (70% of their mean size), and too low in 16. On the same structures the error was 0.30 eV (55%) in rev-vdW-DF2, 0.28 eV (51%) in RPBE. RPBE has no dispersion term, so can put a state that dispersion binds, as it does a large adsorbed molecule, far too high. The methods' agreement is therefore also counted without it."], "members": [{"member": "AlN", "r²SCAN+rVV10": -1.29, "HSE06-D3(BJ)": -1.37, "rev-vdW-DF2": -1.07, "RPBE": -0.42, "ωB97M-V": -1.17}, {"member": "GaN", "r²SCAN+rVV10": -1.35, "HSE06-D3(BJ)": -1.42, "rev-vdW-DF2": -1.12, "RPBE": -0.45, "ωB97M-V": -1.24}, {"member": "InN", "r²SCAN+rVV10": -1.65, "HSE06-D3(BJ)": -1.63, "rev-vdW-DF2": -1.39, "RPBE": -0.73}], "agreement": {"margin": 0.03, "all methods but RPBE": {"on_each_member's_sign": {"agree": 3, "disagree": 0}, "on_each_pair's_order": {"agree": 3, "disagree": 0}}, "all methods": {"on_each_member's_sign": {"agree": 3, "disagree": 0}, "on_each_pair's_order": {"agree": 2, "disagree": 0, "too_close_to_tell": 1}}, "HSE06-D3(BJ) against r²SCAN+rVV10": {"on_each_member's_sign": {"agree": 3, "disagree": 0}, "on_each_pair's_order": {"agree": 3, "disagree": 0}, "mean_difference": -0.0433, "mean_absolute_difference_as_percent_of_the_mean_size": 4.0, "mean_absolute_difference_in_changes_between_members_as_percent_of_their_mean_size": 27.8}, "rev-vdW-DF2 against r²SCAN+rVV10": {"on_each_member's_sign": {"agree": 3, "disagree": 0}, "on_each_pair's_order": {"agree": 3, "disagree": 0}, "mean_difference": 0.237, "mean_absolute_difference_as_percent_of_the_mean_size": 16.6, "mean_absolute_difference_in_changes_between_members_as_percent_of_their_mean_size": 11.1}, "ωB97M-V against r²SCAN+rVV10": {"on_each_member's_sign": {"agree": 2, "disagree": 0}, "on_each_pair's_order": {"agree": 1, "disagree": 0}, "mean_difference": 0.115, "mean_absolute_difference_as_percent_of_the_mean_size": 8.7, "mean_absolute_difference_in_changes_between_members_as_percent_of_their_mean_size": 16.7}, "RPBE against r²SCAN+rVV10": {"on_each_member's_sign": {"agree": 3, "disagree": 0}, "on_each_pair's_order": {"agree": 2, "disagree": 0, "too_close_to_tell": 1}, "mean_difference": 0.897, "mean_absolute_difference_as_percent_of_the_mean_size": 62.7, "mean_absolute_difference_in_changes_between_members_as_percent_of_their_mean_size": 13.9}}}]}